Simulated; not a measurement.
{"series": "Fluorite oxides with 2 Mg on cation sites and 2 anion vacancies, in a cell of 32 formula units, stress-free", "what_changes": "the host", "about": "These values are gathered from the members' own records, and the series may have further members that aren't given here. A pair of members is compared in the methods that have both. The methods disagree on it if two put it in opposite orders, each by more than any stated margin, and it's otherwise too close to tell if one is within that margin. Signs are counted likewise. A percentage is null where the mean size is within the margin. Agreement between methods doesn't show that they're right.", "quantities": [{"quantity": "the monoclinic (P2₁/c) phase's energy over the polar phase's, in meV per formula unit", "methods_and_checks": ["DFT, from structures that the learned potential PET-MAD proposed. Each semilocal functional has its own relaxations, and any other method is a single point on those of r²SCAN+rVV10. The nearest checks against measurements follow, for r²SCAN+rVV10. The tetragonal phase's energy over the monoclinic's at 0 K, against the heats of that change in hot HfO2 and ZrO2: 28% too high on 2 values (mark 30%); the change is 98% off. This missed our marks. Whether the dopants with which one lab found a high remanent polarisation (Y, La, Sr, Ba, Nd, Sm and Er) favour polar over monoclinic HfO2, at 6.25%, more than those with a low one (Al, Ga, In, Mg, Co and Ni): 42 of 42 pairs go the right way. This met our marks. The order within either group wasn't tested. Which way HfO2's phases move with more Y, Sr, Ba, Mg or Ce, against experiment: 5 of 6 go the right way. This met our marks. The wrong one is Mg's."], "members": [{"member": "Hf0.5Zr0.5O2", "r²SCAN": -54.9, "PBEsol": -54.8, "LDA": -42.9, "HSE06": -66.2}, {"member": "HfO2", "r²SCAN": -62.7, "PBEsol": -60.7, "LDA": -50.6, "HSE06": -70.7}, {"member": "ZrO2", "note": "The polar phase isn't kept in LDA.", "r²SCAN": -52.8, "PBEsol": -53.6, "HSE06": -65.6}, {"member": "Hf0.75Zr0.25O2", "r²SCAN": -60.4, "PBEsol": -58.7, "LDA": -48.1, "HSE06": -69.1}, {"member": "Hf0.25Zr0.75O2", "r²SCAN": -53.5, "PBEsol": -53.7, "LDA": -41.4, "HSE06": -65.1}]}, {"quantity": "the tetragonal (P4₂/nmc) phase's energy over the polar phase's, in meV per formula unit", "methods_and_checks": ["DFT, from structures that the learned potential PET-MAD proposed. Each semilocal functional has its own relaxations, and any other method is a single point on those of r²SCAN+rVV10. The nearest checks against measurements follow, for r²SCAN+rVV10. The tetragonal phase's energy over the monoclinic's at 0 K, against the heats of that change in hot HfO2 and ZrO2: 28% too high on 2 values (mark 30%); the change is 98% off. This missed our marks. Whether the dopants with which one lab found a high remanent polarisation (Y, La, Sr, Ba, Nd, Sm and Er) favour polar over monoclinic HfO2, at 6.25%, more than those with a low one (Al, Ga, In, Mg, Co and Ni): 42 of 42 pairs go the right way. This met our marks. The order within either group wasn't tested. Which way HfO2's phases move with more Y, Sr, Ba, Mg or Ce, against experiment: 5 of 6 go the right way. This met our marks. The wrong one is Mg's."], "members": [{"member": "Hf0.5Zr0.5O2", "r²SCAN": 7.4, "PBEsol": 3.0, "LDA": -9.2, "HSE06": 6.8}, {"member": "HfO2", "note": "Its own record lists a doubt. The cell that is listed as tetragonal is so only on average. It has distorted with the cell's own period, and only 53% of the Hf and Zr that could have eight bonds keep them. An undistorted tetragonal phase would lie higher.", "r²SCAN": 17.1, "PBEsol": 11.9, "LDA": 5.3, "HSE06": 13.2}, {"member": "ZrO2", "note": "The polar phase isn't kept in LDA.", "r²SCAN": -9.1, "PBEsol": -14.6, "HSE06": -8.3}, {"member": "Hf0.75Zr0.25O2", "note": "Its own record lists a doubt. The cell that is listed as tetragonal is so only on average. It has distorted with the cell's own period, and only 53% of the Hf and Zr that could have eight bonds keep them. An undistorted tetragonal phase would lie higher.", "r²SCAN": 8.5, "PBEsol": 4.1, "LDA": -4.5, "HSE06": 7.1}, {"member": "Hf0.25Zr0.75O2", "note": "Its own record lists a doubt. Of the Hf and Zr that could have eight bonds in the tetragonal cell, fewer keep them in r²SCAN (53%) than in r²SCAN+rVV10 (80%). So that cell has distorted there, and part of the difference between the functionals is one of structure.", "PBEsol": -6.1, "LDA": -20.2}]}, {"quantity": "the polar phase's gap, in eV", "methods_and_checks": ["DFT, from structures that the learned potential PET-MAD proposed. Each semilocal functional has its own relaxations, and any other method is a single point on those of r²SCAN+rVV10. The gap counts a defect's level. The nearest checks against measurements follow. The HSE06 gap, against a film of Hf0.5Zr0.5O2: 6% too high on 1 value (mark 10%). This met our marks."], "members": [{"member": "Hf0.5Zr0.5O2", "r²SCAN+rVV10": 4.24, "r²SCAN": 4.29, "PBEsol": 3.77, "LDA": 3.77, "HSE06": 5.37}, {"member": "HfO2", "r²SCAN+rVV10": 4.3, "r²SCAN": 4.36, "PBEsol": 3.84, "LDA": 3.82, "HSE06": 5.44}, {"member": "ZrO2", "note": "The polar phase isn't kept in LDA.", "r²SCAN+rVV10": 4.15, "r²SCAN": 4.18, "PBEsol": 3.68, "HSE06": 5.25}, {"member": "Hf0.75Zr0.25O2", "r²SCAN+rVV10": 4.19, "r²SCAN": 4.24, "PBEsol": 3.74, "LDA": 3.73, "HSE06": 5.32}, {"member": "Hf0.25Zr0.75O2", "r²SCAN+rVV10": 4.17, "r²SCAN": 4.2, "PBEsol": 3.71, "LDA": 3.71, "HSE06": 5.29}], "agreement": {"margin": 0.03, "all methods": {"on_each_member's_sign": {"agree": 5, "disagree": 0}, "on_each_pair's_order": {"agree": 7, "disagree": 0, "too_close_to_tell": 3}}, "r²SCAN against r²SCAN+rVV10": {"on_each_member's_sign": {"agree": 5, "disagree": 0}, "on_each_pair's_order": {"agree": 8, "disagree": 0, "too_close_to_tell": 2}, "mean_difference": 0.044, "mean_absolute_difference_as_percent_of_the_mean_size": 1.0, "mean_absolute_difference_in_changes_between_members_as_percent_of_their_mean_size": 21.6}, "PBEsol against r²SCAN+rVV10": {"on_each_member's_sign": {"agree": 5, "disagree": 0}, "on_each_pair's_order": {"agree": 7, "disagree": 0, "too_close_to_tell": 3}, "mean_difference": -0.462, "mean_absolute_difference_as_percent_of_the_mean_size": 11.0, "mean_absolute_difference_in_changes_between_members_as_percent_of_their_mean_size": 13.5}, "HSE06 against r²SCAN+rVV10": {"on_each_member's_sign": {"agree": 5, "disagree": 0}, "on_each_pair's_order": {"agree": 8, "disagree": 0, "too_close_to_tell": 2}, "mean_difference": 1.12, "mean_absolute_difference_as_percent_of_the_mean_size": 26.7, "mean_absolute_difference_in_changes_between_members_as_percent_of_their_mean_size": 24.3}, "LDA against r²SCAN+rVV10": {"on_each_member's_sign": {"agree": 4, "disagree": 0}, "on_each_pair's_order": {"agree": 5, "disagree": 0, "too_close_to_tell": 1}, "mean_difference": -0.468, "mean_absolute_difference_as_percent_of_the_mean_size": 11.1, "mean_absolute_difference_in_changes_between_members_as_percent_of_their_mean_size": 15.9}}}, {"quantity": "the barrier to uniform reversal by the tetragonal structure, in meV per formula unit", "methods_and_checks": ["DFT, from structures that the learned potential PET-MAD proposed. Each semilocal functional has its own relaxations, and any other method is a single point on those of r²SCAN+rVV10. A barrier is its top over the starting state, so it leaves out the larger climb from any lower structure on the way. Barriers have no measured values. The nearest checks against measurements follow, for r²SCAN+rVV10. The steepest slope of a uniform reversal's energy against its polarisation, on the route where it's least, against the coercive fields along c of (111) HfO2 films with Ce, Y or Zr: 7.7 times as large on 5 values (mark 50%). This missed our marks. Films switch by nuclei and moving walls."], "members": [{"member": "Hf0.5Zr0.5O2", "r²SCAN+rVV10": 32.9, "r²SCAN": 34.2, "PBEsol": 31.8, "LDA": 26.7, "HSE06": 33.3}, {"member": "HfO2", "r²SCAN+rVV10": 47.7, "r²SCAN": 47.5, "PBEsol": 44.9, "LDA": 42.6}, {"member": "ZrO2", "note": "The polar phase isn't kept in LDA.", "r²SCAN+rVV10": 11.7, "r²SCAN": 12.9, "PBEsol": 12.1, "HSE06": 13.0}, {"member": "Hf0.75Zr0.25O2", "r²SCAN+rVV10": 39.3, "r²SCAN": 41.8, "PBEsol": 37.5, "LDA": 32.4, "HSE06": 38.0}, {"member": "Hf0.25Zr0.75O2", "r²SCAN+rVV10": 23.5, "r²SCAN": 30.5, "PBEsol": 23.3, "LDA": 18.1, "HSE06": 25.1}]}, {"quantity": "the barrier to uniform reversal across the cation planes, in meV per formula unit", "methods_and_checks": ["DFT, from structures that the learned potential PET-MAD proposed. Each semilocal functional has its own relaxations, and any other method is a single point on those of r²SCAN+rVV10. A barrier is its top over the starting state, so it leaves out the larger climb from any lower structure on the way. Barriers have no measured values. The nearest checks against measurements follow, for r²SCAN+rVV10. The steepest slope of a uniform reversal's energy against its polarisation, on the route where it's least, against the coercive fields along c of (111) HfO2 films with Ce, Y or Zr: 7.7 times as large on 5 values (mark 50%). This missed our marks. Films switch by nuclei and moving walls."], "members": [{"member": "Hf0.5Zr0.5O2", "r²SCAN+rVV10": 157.9, "r²SCAN": 166.5, "PBEsol": 155.4, "LDA": 156.0, "HSE06": 180.6}, {"member": "HfO2", "r²SCAN+rVV10": 168.2, "r²SCAN": 177.1, "PBEsol": 165.3, "LDA": 164.7, "HSE06": 191.3}, {"member": "ZrO2", "note": "The polar phase isn't kept in LDA.", "r²SCAN+rVV10": 134.4, "r²SCAN": 143.3, "PBEsol": 134.5, "HSE06": 160.2}, {"member": "Hf0.75Zr0.25O2", "r²SCAN+rVV10": 160.1, "r²SCAN": 168.9, "PBEsol": 158.3, "LDA": 156.8, "HSE06": 184.5}, {"member": "Hf0.25Zr0.75O2", "r²SCAN+rVV10": 147.7, "r²SCAN": 156.5, "PBEsol": 146.7, "LDA": 145.8, "HSE06": 173.0}], "agreement": {"margin": 2.0, "all methods": {"on_each_member's_sign": {"agree": 5, "disagree": 0}, "on_each_pair's_order": {"agree": 9, "disagree": 0, "too_close_to_tell": 1}}, "r²SCAN against r²SCAN+rVV10": {"on_each_member's_sign": {"agree": 5, "disagree": 0}, "on_each_pair's_order": {"agree": 10, "disagree": 0}, "mean_difference": 8.8, "mean_absolute_difference_as_percent_of_the_mean_size": 5.7, "mean_absolute_difference_in_changes_between_members_as_percent_of_their_mean_size": 0.9}, "PBEsol against r²SCAN+rVV10": {"on_each_member's_sign": {"agree": 5, "disagree": 0}, "on_each_pair's_order": {"agree": 10, "disagree": 0}, "mean_difference": -1.62, "mean_absolute_difference_as_percent_of_the_mean_size": 1.1, "mean_absolute_difference_in_changes_between_members_as_percent_of_their_mean_size": 9.4}, "HSE06 against r²SCAN+rVV10": {"on_each_member's_sign": {"agree": 5, "disagree": 0}, "on_each_pair's_order": {"agree": 10, "disagree": 0}, "mean_difference": 24.3, "mean_absolute_difference_as_percent_of_the_mean_size": 15.8, "mean_absolute_difference_in_changes_between_members_as_percent_of_their_mean_size": 10.5}, "LDA against r²SCAN+rVV10": {"on_each_member's_sign": {"agree": 4, "disagree": 0}, "on_each_pair's_order": {"agree": 5, "disagree": 0, "too_close_to_tell": 1}, "mean_difference": -2.65, "mean_absolute_difference_as_percent_of_the_mean_size": 1.7, "mean_absolute_difference_in_changes_between_members_as_percent_of_their_mean_size": 9.7}}}, {"quantity": "the barrier on the lowest free path found, in meV per formula unit", "methods_and_checks": ["DFT, from structures that the learned potential PET-MAD proposed. Each semilocal functional has its own relaxations, and any other method is a single point on those of r²SCAN+rVV10. A barrier is its top over the starting state, so it leaves out the larger climb from any lower structure on the way. On a free path the rows of atoms needn't reverse in step, so its barrier depends on the cell's size. The main method is r²SCAN+rVV10. The other methods have only the saddle that is highest in the main one. Barriers have no measured values. The nearest checks against measurements follow, for r²SCAN+rVV10. The steepest slope of a uniform reversal's energy against its polarisation, on the route where it's least, against the coercive fields along c of (111) HfO2 films with Ce, Y or Zr: 7.7 times as large on 5 values (mark 50%). This missed our marks. Films switch by nuclei and moving walls."], "members": [{"member": "Hf0.5Zr0.5O2", "r²SCAN+rVV10": 25.8, "r²SCAN": 25.9, "PBEsol": 23.9, "LDA": 20.7, "HSE06": 23.3}, {"member": "HfO2", "r²SCAN": 39.3, "PBEsol": 35.7, "LDA": 32.8, "HSE06": 36.3}, {"member": "ZrO2", "note": "The polar phase isn't kept in LDA.", "r²SCAN+rVV10": 9.5, "r²SCAN": 10.8, "PBEsol": 9.7, "HSE06": 11.0}, {"member": "Hf0.75Zr0.25O2", "r²SCAN+rVV10": 33.6, "r²SCAN": 32.4, "PBEsol": 30.2, "LDA": 27.7, "HSE06": 28.8}, {"member": "Hf0.25Zr0.75O2", "r²SCAN+rVV10": 19.6, "r²SCAN": 20.3, "PBEsol": 18.3, "LDA": 13.8, "HSE06": 20.0}]}, {"quantity": "the polarisation that reverses by the tetragonal structure, in μC/cm²", "methods_and_checks": ["DFT, from structures that the learned potential PET-MAD proposed. Each semilocal functional has its own relaxations, and any other method is a single point on those of r²SCAN+rVV10. The nearest checks against measurements follow, for r²SCAN+rVV10. The polarisation by the tetragonal route, against spontaneous ones inferred from Y-doped HfO2 films: 12% off on 3 values (mark 20%). This met our marks. That polarisation, against √3 times the remanent one of (111) HfO2 films with Ce, Y or Zr: 2.1 times as large on 5 values (mark 20%); the changes are 46% off; 2 of 2 go the right way. This missed our marks. A remanent value counts only the part of a film that is polar and switches."], "members": [{"member": "Hf0.5Zr0.5O2", "r²SCAN+rVV10": 45.5, "r²SCAN": 44.4, "PBEsol": 46.3, "LDA": 47.7}, {"member": "HfO2", "r²SCAN+rVV10": 46.4, "r²SCAN": 45.3, "PBEsol": 47.0, "LDA": 48.9}, {"member": "ZrO2", "note": "The polar phase isn't kept in LDA.", "r²SCAN+rVV10": 43.9, "r²SCAN": 42.7, "PBEsol": 45.0}, {"member": "Hf0.75Zr0.25O2", "r²SCAN+rVV10": 46.4, "r²SCAN": 45.3, "PBEsol": 47.0, "LDA": 48.7}, {"member": "Hf0.25Zr0.75O2", "r²SCAN+rVV10": 45.1, "r²SCAN": 43.9, "PBEsol": 46.0}]}, {"quantity": "the polarisation that reverses across the cation planes, in μC/cm²", "methods_and_checks": ["DFT, from structures that the learned potential PET-MAD proposed. Each semilocal functional has its own relaxations, and any other method is a single point on those of r²SCAN+rVV10. The nearest checks against measurements follow, for r²SCAN+rVV10. The polarisation by the tetragonal route, against spontaneous ones inferred from Y-doped HfO2 films: 12% off on 3 values (mark 20%). This met our marks. That polarisation, against √3 times the remanent one of (111) HfO2 films with Ce, Y or Zr: 2.1 times as large on 5 values (mark 20%); the changes are 46% off; 2 of 2 go the right way. This missed our marks. A remanent value counts only the part of a film that is polar and switches."], "members": [{"member": "Hf0.5Zr0.5O2", "r²SCAN+rVV10": 69.5, "r²SCAN": 70.0, "PBEsol": 68.9, "LDA": 69.4}, {"member": "HfO2", "r²SCAN+rVV10": 69.4, "r²SCAN": 69.9, "PBEsol": 68.9, "LDA": 69.1}, {"member": "ZrO2", "note": "The polar phase isn't kept in LDA.", "r²SCAN+rVV10": 71.8, "r²SCAN": 72.3, "PBEsol": 71.3}, {"member": "Hf0.75Zr0.25O2", "r²SCAN+rVV10": 69.3, "r²SCAN": 69.8, "PBEsol": 68.8, "LDA": 69.1}, {"member": "Hf0.25Zr0.75O2", "r²SCAN+rVV10": 69.3, "r²SCAN": 69.8, "PBEsol": 68.8, "LDA": 69.6}], "agreement": {"margin": 0.3, "all methods": {"on_each_member's_sign": {"agree": 5, "disagree": 0}, "on_each_pair's_order": {"agree": 4, "disagree": 0, "too_close_to_tell": 6}}, "r²SCAN against r²SCAN+rVV10": {"on_each_member's_sign": {"agree": 5, "disagree": 0}, "on_each_pair's_order": {"agree": 4, "disagree": 0, "too_close_to_tell": 6}, "mean_difference": 0.5, "mean_absolute_difference_as_percent_of_the_mean_size": 0.7, "mean_absolute_difference_in_changes_between_members_as_percent_of_their_mean_size": 0.0}, "PBEsol against r²SCAN+rVV10": {"on_each_member's_sign": {"agree": 5, "disagree": 0}, "on_each_pair's_order": {"agree": 4, "disagree": 0, "too_close_to_tell": 6}, "mean_difference": -0.52, "mean_absolute_difference_as_percent_of_the_mean_size": 0.7, "mean_absolute_difference_in_changes_between_members_as_percent_of_their_mean_size": 3.8}, "LDA against r²SCAN+rVV10": {"on_each_member's_sign": {"agree": 4, "disagree": 0}, "on_each_pair's_order": {"agree": 0, "disagree": 0, "too_close_to_tell": 6}, "mean_difference": -0.075, "mean_absolute_difference_as_percent_of_the_mean_size": 0.3, "mean_absolute_difference_in_changes_between_members_as_percent_of_their_mean_size": null}}}]}